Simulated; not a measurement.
{"formula": "La2ZnGa2", "space_group": "C2/m", "property": "electric field gradients and quadrupole couplings", "method": {"name": "r²SCAN", "program": "dft", "known_error": "In our tests on 74 crystals, none a known magnet or with a U, 83 quadrupole couplings lay typically 10% from the measured ones, but small ones can be far off, and in four salts with nearly degenerate d orbitals Fe's Mössbauer splittings were mostly 1.6 to 3 times too large."}, "notes": ["The gradients are for atoms at rest. Vzz is the tensor's principal value of largest size. A coupling is the size of eQVzz/h, for the isotope's tabulated quadrupole moment Q (Stone, IAEA, INDC(NDS)-0833, 2021). A site's number counts its element's sites in the structure's order.", "The gradients are those of the magnetic state, whose order, uneven filling of the orbitals or slight distortion can give a site a gradient or an asymmetry that the structure's symmetry forbids. Where it makes a site's atoms differ, the largest is given. An NQR line leaves out the hyperfine field of that order, which would split it."], "caution": "Some of these results are doubtful; see the notes after them.", "values": {"sites": {"La1": {"Vzz_1e21_V_per_m2": 9.74, "asymmetry": 0.04, "isotope": "139La", "quadrupole_coupling_size_MHz": 48.5, "highest_NQR_line_MHz": 10.4}, "La2": {"Vzz_1e21_V_per_m2": 6.24, "asymmetry": 0.47, "isotope": "139La", "quadrupole_coupling_size_MHz": 31.1, "highest_NQR_line_MHz": 6.51}, "Zn": {"Vzz_1e21_V_per_m2": 3.16, "asymmetry": 0.55, "isotope": "67Zn", "quadrupole_coupling_size_MHz": 9.31, "highest_NQR_line_MHz": 2.65}, "Ga1": {"Vzz_1e21_V_per_m2": 3.34, "asymmetry": 0.16, "Vzz_axis": "at 76° to its shortest bond (to Zn)", "isotope": "69Ga", "quadrupole_coupling_size_MHz": 13.8, "highest_NQR_line_MHz": 6.94}, "Ga2": {"Vzz_1e21_V_per_m2": 4.36, "asymmetry": 0.91, "Vzz_axis": "along c (towards a neighbouring Ga)", "isotope": "69Ga", "quadrupole_coupling_size_MHz": 18.0, "highest_NQR_line_MHz": 10.2}}}, "structure": {"cell": {"a": 10.943, "b": 4.631, "c": 11.13, "beta": 119.12}, "sites": [["La", "4i", 0.0234, 0, 0.3355], ["La", "4i", 0.1834, 0, 0.0943], ["Zn", "4i", 0.2705, 0, 0.6505], ["Ga", "4i", 0.3611, 0, 0.44], ["Ga", "4i", 0.4923, 0, 0.1191]], "relaxed_in": "r²SCAN", "starting_structure": "a calculated one from the Alexandria database"}, "ground_state": {"method": "r²SCAN", "program": "dft", "energy_above_hull_meV_per_atom": 14, "magnetic_order": "ferromagnetic", "kind_of_order_is_decided_in_this_method": false}, "notes_on_the_results": {"notes": ["By Löwdin's projections, Ga1's p orbital along the axis of Vzz holds 0.81 electrons, and the two across it 0.92 each on average; Ga2's p orbital along the axis of Vzz holds 0.75 electrons, and the two across it 0.90 each on average. These counts move charge from anions to cations, so they compare only between sites with like neighbours, and to about 0.03 electron. In our tests an imbalance of under 0.2 electron followed the gradient poorly.", "At La1, La2 and Zn, a coarser mesh of k-points may change the gradient by up to a quarter, or by 0.04 × 10²¹ V/m² where it is small.", "Where the asymmetry is near 1, Vzz's sign and axis say little.", "The remaining notes are on the crystal's structure and ground state.", "The magnetic order is undecided, since the lowest states are too close to rank with confidence. DFT often gives a metal weak moments that the real one lacks, so this one's may not be real."]}, "run_times": {"this_property": ["r²SCAN single point with electric field gradients, 2 runs (10 atoms, spin-polarised): 2.0 min (960 k-points) and 3.3 min (1,620 k-points) on 16 vCPUs (AMD EPYC).", "r²SCAN single point (10 atoms, 450 k-points, spin-polarised): 76 s on 16 vCPUs (AMD EPYC).", "Together these used 1.7 vCPU-hours."]}}